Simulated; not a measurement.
{"formula": "CaFeSiO5", "space_group": "C2/c", "property": "Bader charges", "method": {"name": "r²SCAN+U (U = 2.5 eV on Fe), with Bader's analysis of the density", "program": "our DFT code", "known_error": "In our tests on over 100 crystals, our DFT code's and VASP's mean charges of an element differed by 0.01 e in the median, and by about 0.3 e at most, in perchlorates, where our DFT code's match a calculation with all the electrons."}, "notes": ["Sites are numbered by element in the order of the structure's list, and are given only where an element's atoms differ by 0.05 e or more.", "A Bader charge is not an oxidation state: in a salt it's usually smaller, and in an alloy it also counts how the atoms share the space.", "Our own script averages the atoms' charges, and gives any maximum of the density on a bond between two like atoms of a non-metal or metalloid to those atoms.", "The remaining notes are on the crystal's structure and ground state.", "In our tests on oxides, the gap in r²SCAN with a U missed measured ones by 0.5 eV on average, and was about as often too wide as too narrow.", "r²SCAN+U can choose the wrong magnetic order, or give one to a crystal that really has none."], "structure": {"cell": {"a": 6.459, "b": 8.826, "c": 6.814, "beta": 113.87}, "sites": [["Ca", "4e", 0, 0.3295, 0.25], ["Fe", "4a", 0, 0, 0], ["Si", "4e", 0, 0.6791, 0.25], ["O", "4e", 0, 0.0684, 0.25], ["O", "8f", 0.1029, 0.2177, 0.6134], ["O", "8f", 0.1872, 0.4392, 0.9142]], "relaxed_in": "r²SCAN+U (U = 2.5 eV on Fe)", "starting_structure": "a calculated one from the Alexandria database"}, "values": {"mean_charges_e": {"Ca": 1.64, "Fe": 2.04, "Si": 3.3, "O": -1.4}, "charges_of_unlike_sites_e": {"O1": -1.0, "O2": -1.54, "O3": -1.46}, "mean_basin_volumes_Å3": {"Ca": 11.5, "Fe": 6.8, "Si": 2.8, "O": 13.5}}, "ground_state": {"method": "r²SCAN+U", "program": "our DFT code", "energy_above_hull_meV_per_atom": 82, "magnetic_order": "antiferromagnetic"}, "run_times": {"this_property": ["Our DFT code, r²SCAN+U single point with Bader charges (32 atoms, 288 k-points, spin-polarised): 91 s on 16 vCPUs (AMD EPYC)."]}}